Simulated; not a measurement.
{"formula": "Bi2NiO6", "space_group": "P4_2/mnm", "property": "magnetic ground state among collinear orders", "method": {"name": "r²SCAN", "program": "dft", "known_error": "On oxides and halides that come out as metals without a U in our tests, it told rightly whether a magnet has a net moment or is an antiferromagnet in 25 of 44, and gave moments to 32 of 38 that have no magnetic order. Its competing phases and elements may have used one too. Put on one zero, their energies agreed within 0.13 meV per atom in nine of ten, but about one magnetic run in fifty ended in another state."}, "notes": ["The moments are spins alone, and a site's is that within a sphere whose radius is about 0.4 of its atom's shortest bond.", "A label such as O2 counts that element's sites, in the structure's order.", "The values with spin–orbit coupling rest on a further run, with no atom moved and the spins started along c. All the others leave it out.", "Without a U, r²SCAN can turn an insulating oxide or halide with moments into a metal.", "r²SCAN can give a metal moments that are too large, or that the real one lacks, and can choose the wrong order."], "caution": "Some of these results are doubtful; see the notes after them.", "structure": {"cell": {"a": 4.818, "c": 9.725}, "sites": [["Bi", "4e", 0, 0, 0.3331], ["Ni", "2a", 0, 0, 0], ["O", "4f", 0.2975, 0.2975, 0], ["O", "8j", 0.3107, 0.3107, 0.3388]], "relaxed_in": "r²SCAN", "starting_structure": "a calculated one from the Materials Project"}, "values": {"magnetic_order": "antiferromagnetic", "kind_of_order_is_decided_in_this_method": true, "net_moment_μB_per_formula_unit": 0.0, "site_moments_μB": {"Ni": [1.59, -1.59], "O2": [0.04, -0.04]}, "with_spin_orbit": {"sizes_of_spin_moments_μB": {"Ni": 1.58}}, "without_it_on_the_same_k_points": {"sizes_of_spin_moments_μB": {"Ni": 1.59}}, "list_of_orders": [{"order": "the ground state's order (spins opposed in half of the Ni–Ni pairs at 4.81 Å and half at 5.94 Å)", "energy_meV_per_magnetic_atom": -18.6}, {"order": "parallel spins", "energy_meV_per_magnetic_atom": 0}, {"order": "spins opposed in all of the Ni–Ni pairs at 4.81 Å and half at 5.94 Å", "energy_meV_per_magnetic_atom": 0.1}, {"order": "spins opposed in none of the Ni–Ni pairs at 4.81 Å and half at 5.94 Å", "energy_meV_per_magnetic_atom": 4.9}]}, "ground_state": {"method": "r²SCAN", "program": "dft", "energy_above_hull_meV_per_atom": 56}, "notes_on_the_results": {"notes": ["By their coarse meshes of k-points, the list's energies can be several meV off.", "Spins are opposed in half of the Ni–Ni pairs at 4.82 Å and in half at 5.94 Å. The spins form (100) layers 2.4 Å apart, two up and two down.", "This is the lowest state found from six collinear starts. The list's distances and energies, per Ni, are from rougher runs with fewer k-points, on the structure relaxed from parallel spins. With the two compared states relaxed and with the full k-points, this state lies 17.1 meV per Ni below parallel spins. The list leaves out further states, from +10.9 up.", "Spin–orbit coupling takes the ground state's density of states at the Fermi level from 0.13 to 0.00 per eV per atom."]}}